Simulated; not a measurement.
{"formula": "SrGe2F11", "space_group": "Ima2", "property": "magnetic ordering temperature, exchange couplings and magnons", "method": {"name": "r²SCAN linear response, with a classical Monte Carlo", "program": "The DFT code and UppASD 6.0.2", "known_error": "Our tests had too few crystals with such spins to give its error."}, "notes": ["These values belong to the calculated collinear order, which may well not be the real one, and another order would have others.", "The spins are turned slightly, with all the electrons free to relax, and the energy is mapped on E = −Σ J e·e over pairs of unit vectors, so a positive J favours parallel spins.", "The response is on a k-mesh of 45 points, with 292 empty bands and a smearing of 0.05 eV.", "The Curie–Weiss temperature is much rougher than an ordering temperature, and can have the wrong sign where couplings compete.", "With the same couplings, quantum spins S would have mean-field and Curie–Weiss temperatures (S + 1)/S times as large as these classical ones.", "An element's sites are numbered as they come in the structure.", "The remaining notes are on the crystal's structure and ground state.", "Where the moments lie on non-metals, the gap in r²SCAN can be far narrower than a hybrid functional's.", "r²SCAN can choose the wrong magnetic order, or give one to a crystal that really has none."], "caution": "Some of these results are doubtful; see the notes after them.", "structure": {"cell": {"a": 10.688, "b": 9.776, "c": 8.714}, "sites": [["Sr", "4a", 0, 0, 0], ["Ge", "4b", 0.25, 0.2533, 0.2462], ["Ge", "4b", 0.25, 0.7654, 0.2873], ["F", "4b", 0.25, 0.1078, 0.3843], ["F", "4b", 0.25, 0.1014, 0.6071], ["F", "4b", 0.25, 0.6617, 0.9667], ["F", "8c", 0.1325, 0.1561, 0.8459], ["F", "8c", 0.1328, 0.1617, 0.1462], ["F", "8c", 0.1355, 0.6372, 0.3165], ["F", "8c", 0.1362, 0.6408, 0.6836]], "relaxed_in": "r²SCAN", "starting_structure": "a calculated one from the Alexandria database"}, "values": {"neel_temperature_K": null}, "ground_state": {"method": "r²SCAN", "program": "dft", "energy_above_hull_meV_per_atom": 67, "magnetic_order": "antiferromagnetic"}, "notes_on_the_results": {"notes": ["None of the figures below is given as a value, since its spins lie on molecules or small clusters, whose atoms turn together, and the model takes each atom for a spin of its own.", "In this calculation it is an insulator. Its spins are F1 0.48 and F2 0.51 μB, with what they induce around them.", "The chief couplings in meV, each with the first atom's number of such neighbours and how their spins lie: F1–F2 +286.3 (1 at 1.94 Å, parallel), +0.11 (1 at 3.73 Å, opposed); F1–F1 −0.44 (2 at 5.17 Å, opposed); F2–F2 −0.49 (2 at 5.24 Å, opposed).", "All of one atom's couplings add up to: F1 +287, F2 +287 meV. In such a sum each counts as positive where it favours this order. The model fades them out between 7 and 14 Å, and each sum is of the faded ones, though the chief couplings are given whole. In the model, parallel spins lie 0.66 meV per spin above this order, with the structure held.", "In the model this order is stable against every small turn, so no spiral, canting or other order lies lower.", "In a classical Monte Carlo (UppASD) it is disordered even at a twenty-fifth of the 1110 K of mean field, so no ordering temperature or magnons are given. Its couplings of over a twentieth of the strongest join the spins only into small groups. The Curie–Weiss temperature is +1100 K for these classical spins.", "The remaining notes are on the crystal's structure and ground state.", "The crystal's relaxation moved far from the starting structure."]}, "run_times": {"this_property": ["r²SCAN single point (28 atoms, 32 k-points, spin-polarised, light settings): 13 s on 16 vCPUs (AMD EPYC).", "r²SCAN single point with exchange couplings (28 atoms, 45 k-points, spin-polarised): 5.0 min on 32 vCPUs (AMD EPYC).", "UppASD, classical Heisenberg Monte Carlo temperature scan with the model's ground state and spin waves (4 spins and 200 couplings per cell, supercells of some thousands of spins): 7 s on 16 vCPUs (AMD EPYC).", "Together these used 2.8 vCPU-hours."]}}